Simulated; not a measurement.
{"formula": "Cs2NbCl5F", "space_group": "I4mm", "property": "electric field gradients and quadrupole couplings", "method": {"name": "r²SCAN+rVV10", "program": "dft", "known_error": "In our tests on 74 crystals, none a known magnet or with a U, 83 quadrupole couplings lay typically 10% from the measured ones, but small ones can be far off, and in four salts with nearly degenerate d orbitals Fe's Mössbauer splittings were mostly 1.6 to 3 times too large."}, "notes": ["The gradients are for atoms at rest. Vzz is the tensor's principal value of largest size. A coupling is the size of eQVzz/h, for the isotope's tabulated quadrupole moment Q (Stone, IAEA, INDC(NDS)-0833, 2021). A site's number counts its element's sites in the structure's order.", "The gradients are those of the magnetic state, whose order, uneven filling of the orbitals or slight distortion can give a site a gradient or an asymmetry that the structure's symmetry forbids. Where it makes a site's atoms differ, the largest is given. An NQR line leaves out the hyperfine field of that order, which would split it.", "The remaining notes are on the crystal's structure and ground state.", "Without a U, the gap in r²SCAN+rVV10 of a compound with moments on an open d shell can be several times too narrow.", "r²SCAN+rVV10 can choose the wrong magnetic order, or give one to a crystal that really has none."], "structure": {"cell": {"a": 7.325, "c": 9.816}, "sites": [["Cs", "4b", 0, 0.5, 0], ["Nb", "2a", 0, 0, 0.2503], ["Cl", "2a", 0, 0, 0.0054], ["Cl", "8c", 0.2367, 0.2367, 0.2503], ["F", "2a", 0, 0, 0.4435]], "relaxed_in": "r²SCAN+rVV10", "starting_structure": "a calculated one from the Alexandria database"}, "values": {"sites": {"Cs": {"Vzz_1e21_V_per_m2": 3.54, "asymmetry": 0.6, "isotope": "133Cs", "quadrupole_coupling_size_MHz": 0.293, "highest_NQR_line_MHz": 0.061}, "Nb": {"Vzz_1e21_V_per_m2": 5.15, "asymmetry": 0.0, "isotope": "93Nb", "quadrupole_coupling_size_MHz": 39.8, "highest_NQR_line_MHz": 6.64}, "Cl1": {"Vzz_1e21_V_per_m2": 4.22, "asymmetry": 0.0, "Vzz_axis": "along c (towards a neighbouring Nb)", "isotope": "35Cl", "quadrupole_coupling_size_MHz": 8.33, "highest_NQR_line_MHz": 4.16}, "Cl2": {"Vzz_1e21_V_per_m2": 7.7, "asymmetry": 0.54, "Vzz_axis": "at right angles to c (towards a neighbouring Nb)", "isotope": "35Cl", "quadrupole_coupling_size_MHz": 15.2, "highest_NQR_line_MHz": 7.97}, "F": {"Vzz_1e21_V_per_m2": 2.45, "asymmetry": 0.0}}}, "ground_state": {"method": "r²SCAN+rVV10", "program": "dft", "energy_above_hull_meV_per_atom": 2, "magnetic_order": "antiferromagnetic"}, "notes_on_the_results": {"notes": ["By Löwdin's projections, Cl1's p orbital along the axis of Vzz holds 1.75 electrons, and the two across it 1.80 each on average; Cl2's p orbital along the axis of Vzz holds 1.72 electrons, and the two across it 1.83 each on average. These counts move charge from anions to cations, so they compare only between sites with like neighbours, and to about 0.03 electron. In our tests an imbalance of under 0.2 electron followed the gradient poorly."]}, "run_times": {"this_property": ["r²SCAN+rVV10 single point with electric field gradients (18 atoms, 72 k-points, spin-polarised): 45 s on 16 vCPUs (Intel Xeon).", "r²SCAN+rVV10 single point (18 atoms, 72 k-points, spin-polarised): 68 s on 16 vCPUs (Intel Xeon).", "Together these used 30 vCPU-minutes."]}}